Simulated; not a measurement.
{"step": "cyclo[C(CH2CH3)CH2CH2CH2CHCH]* → cyclo[C(CH2CH3)CH2CH2CHCHCH]* + H*", "face": "Ru(0001)", "about": "Part of a network of reactions for the thermal atomic layer deposition of Ru on itself. The slab was cut from the crystal at rev-vdW-DF2's lattice (a = 2.711, c = 4.276 Å), and is 6.4 Å thick, with its lowest 50% of atoms held. In rev-vdW-DF2's tests of this slab with Cl, CO and an adatom, a finer k-mesh than the energies' moved an energy of adsorption by up to 0.01 eV (0.5%), a wider cell (where the site was the same) by 0.01 eV (0.6%), and more held layers by 0.07 eV (3.3%), where the percentages are of those energies' mean size.", "method": "Plane-wave PAW DFT in our DFT code. rev-vdW-DF2 made the structures and vibrations, from starts that learned potentials proposed, and r²SCAN+rVV10, optB88-vdW and RPBE are single points on those structures. optB88-vdW is close kin to rev-vdW-DF2, so their agreement shows little, and RPBE has no dispersion, so it binds large fragments too weakly. A star marks what is adsorbed. Each fragment is alone in its cell on a clean face, where a film that grows is crowded and rough. Energies are electronic, with no zero-point energy unless they say so. The slab is Ru64, with its lowest 32 atoms held, in a cell of 1.02 nm² by 25 Å, with a dipole correction. Its k-mesh is 2×2 shifted for structures and 3×3 shifted for energies, which are extrapolated from a Gaussian smearing of 0.2 eV. Each energy had a search for lower electronic states. rev-vdW-DF2's also tested for a magnet, and the other methods have spin only where it found one. Wavenumbers are with the slab held still, so by the reduced mass the stretch of a bond to one of its atoms is too low, by up to about half where that atom is much the lighter. Reactants and products are each at their lowest found, and apart, from runs that aren't among those timed here. Atoms count as bonded within 1.22 times the sum of their covalent radii plus 0.1 Å, and hollows of different stacking aren't told apart.", "search": "The learned potential PET-MAD began 18 scans and 40 guesses with the bonds half made, and refined the lowest, which it also tried at 24 other places. DFT tried 3 of the lowest paths, and a lower one may exist. Moves between sites and conformers are taken to be faster than the step. One calculator jumped between all these structures, which is the likely cause of any warning on its trajectory's energy.", "known_errors": ["Against 15 barriers of small molecules on Ru, Rh, Ir and NiAl, derived from measurements (three are those of functionals that match molecular beams, one of them RPBE), the mean absolute error was 0.41 eV (46% of the mean size) in rev-vdW-DF2, 0.50 (55%) in r²SCAN+rVV10, 0.35 (39%) in optB88-vdW and 0.16 (18%) in RPBE. On average rev-vdW-DF2 put the 7 from the gas 0.56 eV (77%) too low, the 5 splittings on the surface 0.29 eV (31%) too low and the 3 recombinations 0.28 eV (22%) too high. In rev-vdW-DF2, 29 differences between them of over 0.2 eV (0.87 on average) were 58% off, and 86% had the right sign. So rev-vdW-DF2 missed our pass mark (0.2 eV and 25%, with differences under 50% off and 85% right in sign). RPBE met it. Trends between faces are barely tested. No measured case had a halogen, a precursor or a large ligand, or was on Mo or a silicide.", "A random 162 steps were searched again on PET-MAD alone, about three times as hard and from another seed. In rev-vdW-DF2 its top was over 0.1 eV lower (about 14% of a typical barrier) in 24, and that much higher in 11. Only 10 of the lower ones were converged saddles that lead to the products, and those were at most 0.5 eV lower.", "As a test of the program alone, VASP made r²SCAN+rVV10 single points on the same structures for 1099 steps of smaller fragments without spin. Its barriers differed from our DFT code's by a mean 0.004 eV (0.6% of their mean size), and by at most 0.03."], "outcome": "The top is a saddle that was converged on DFT's forces, with a negative curvature along its mode. DFT relaxations from its two sides gave the structures before and after it. Those could stop at 0.05 eV/Å, so either may be a shelf and no true minimum.", "top_above_the_reactants_eV": {"rev-vdW-DF2": 0.56, "r²SCAN+rVV10": 0.58, "optB88-vdW": 0.63, "RPBE": 0.46, "range": "0.17 eV, 30% of their mean size (0.07 eV without RPBE)"}, "reaction_energy_eV": {"rev-vdW-DF2": -0.28, "r²SCAN+rVV10": -0.33, "optB88-vdW": -0.16, "RPBE": -0.22, "range": "0.17 eV, 69% of their mean size (0.17 eV without RPBE)", "signs": "agree"}, "rates": {"about": "By transition-state theory, at kT/h over the highest in free energy of the top and the two sides, with no tunnelling, diffusion or count of equivalent paths. Where two fragments meet, a constant is per site, and is to be multiplied by both coverages. The adsorbate's atoms vibrate harmonically on a rigid slab, with imaginary modes and those under 50 cm⁻¹ raised to that, which understates the entropy of what is loosely bound.", "°C": [200, 300, 400], "forward": {"rev-vdW-DF2_zero_point_change_to_the_top_eV": -0.1, "rev-vdW-DF2_prefactor_over_the_top_at_300_°C_per_s": "2.2e+13", "log10_rate_constant_per_s": {"rev-vdW-DF2": [8.4, 9.3, 10.0], "r²SCAN+rVV10": [8.2, 9.1, 9.8], "optB88-vdW": [7.6, 8.7, 9.5], "RPBE": [9.4, 10.1, 10.7], "range": [1.8, 1.4, 1.2], "range_without_RPBE": [0.8, 0.6, 0.5]}}, "backward": {"rev-vdW-DF2_zero_point_change_to_the_top_eV": 0.02, "rev-vdW-DF2_prefactor_over_the_top_at_300_°C_per_s": "8.1e+12", "log10_rate_constant_per_s": {"rev-vdW-DF2": [3.7, 5.3, 6.5], "r²SCAN+rVV10": [2.9, 4.7, 6.0], "optB88-vdW": [4.2, 5.7, 6.8], "RPBE": [5.3, 6.7, 7.6], "range": [2.4, 2.0, 1.6], "range_without_RPBE": [1.3, 1.0, 0.8]}}}, "in_rev-vdW-DF2": {"apart": {"cyclo[C(CH2CH3)CH2CH2CH2CHCH]*": "C to 1 Ru (×2); C to 3 Ru; H to 1 Ru", "cyclo[C(CH2CH3)CH2CH2CHCHCH]*": "C to 1 Ru (×3); C to 2 Ru; H to 1 Ru", "H*": "H to 3 Ru"}, "along_the_path": {"before": {"eV_against_the_top_on_the_structures_mesh": -0.04, "parting_C13–H14_Å": 1.21, "bonded": "C to 1 Ru (×3); C to 2 Ru; H to 1 Ru (×2)"}, "top": {"eV_against_the_top_on_the_structures_mesh": 0.0, "parting_C13–H14_Å": 1.43, "bonded": "C to 1 Ru (×3); C to 2 Ru; H to 1 Ru (×2)"}, "after": {"eV_against_the_top_on_the_structures_mesh": -0.49, "parting_C13–H14_Å": 2.34, "bonded": "C to 1 Ru (×3); C to 2 Ru; H to 3 Ru; H to 1 Ru"}}, "at_the_top": {"bonds_to_the_slab_Å": {"C8–Ru(s)": [2.26], "C9–Ru(s)": [2.19], "C11–Ru(s)": [2.28, 2.46], "C13–Ru(s)": [2.28], "H14–Ru(s)": [1.73], "H20–Ru(s)": [1.94]}, "own_bonds_Å": {"C1–C5": 1.53, "C5–C8": 1.52, "C8–C9": 1.43, "C9–C11": 1.47, "C11–C13": 1.47, "C13–C16": 1.52, "C8–C19": 1.52, "C16–C19": 1.53, "C19–H20": 1.14}, "bader_charge_e": -0.29, "bader_charges_e": {"C1": 0.02, "C5": 0.05, "C8": -0.1, "C9": -0.12, "C11": -0.18, "C13": -0.08, "C16": 0.06, "C19": 0.03}, "work_function_eV": {"clean": 5.3, "with_it": 3.93}, "d_band_centre_of_the_bonded_atoms_when_clean_eV": -1.46, "largest_move_of_a_slab_atom_Å": 0.16, "wavenumbers_cm-1": "705i 55 72 88 129 134 183 210 217 307 331 352 419 446 472 485 585 589 672 715 774 826 838 846 910 915 938 970 1021 1028 1048 1084 1101 1121 1132 1187 1211 1227 1276 1285 1309 1317 1332 1352 1392 1404 1418 1438 1445 1449 1670 2464 2831 2858 2906 2910 2936 2937 2966 2998 3001 3004 3009", "structure_Å": "C1 0.00 0.00 4.46; H2 0.93 -0.26 4.99; H3 -0.37 0.95 4.89; H4 -0.74 -0.78 4.68; C5 0.23 0.14 2.95; H6 0.92 0.97 2.75; H7 -0.73 0.42 2.47; C8 0.76 -1.14 2.32; C9 -0.17 -2.21 2.15; H10 -1.21 -2.06 2.46; C11 0.28 -3.60 2.01; H12 -0.50 -4.37 2.20; C13 1.64 -3.97 2.43; H14 2.65 -4.23 1.46; H15 1.70 -4.98 2.85; C16 2.34 -2.91 3.27; H17 1.89 -2.95 4.28; H18 3.41 -3.16 3.38; C19 2.19 -1.50 2.71; H20 2.99 -1.33 1.92; H21 2.54 -0.77 3.46; Ru(s) 0.24 -1.45 0.14; Ru(s) -1.14 -3.91 0.01; Ru(s) 1.57 -3.89 0.15; Ru(s) 2.97 -1.48 -0.01"}}, "run_times": ["a search for a fragment's poses with the learned potential PET-MAD (85 atoms): 264 s on 16 vCPUs (AMD EPYC).", "a search for a step's saddles with the learned potential PET-MAD (85 atoms): 857 s on 16 vCPUs (AMD EPYC).", "rev-vdW-DF2 search for a saddle and its ends in our DFT code, with the learned potential PET-MAD choosing the steps (85 atoms): 567 s on 16 vCPUs (AMD EPYC).", "rev-vdW-DF2 relaxation of a slab in our DFT code (64 atoms): 29 s on 16 vCPUs (AMD EPYC).", "rev-vdW-DF2 single point on a slab in our DFT code, with a search for lower electronic states, 3 runs (64 to 85 atoms): 18 to 319 s each on 16 vCPUs (AMD EPYC).", "r²SCAN+rVV10 single point on a slab in our DFT code, with a search for lower electronic states, 2 runs (64 to 85 atoms): 115 to 123 s each on 16 vCPUs (AMD EPYC).", "optB88-vdW single point on a slab in our DFT code, with a search for lower electronic states, 2 runs (64 to 85 atoms): 35 to 52 s each on 16 vCPUs (AMD EPYC).", "RPBE single point on a slab in our DFT code, with a search for lower electronic states, 2 runs (64 to 85 atoms): 31 to 36 s each on 16 vCPUs (AMD EPYC).", "rev-vdW-DF2 force constants of an adsorbate by finite differences in our DFT code, 4 runs (85 atoms): 358 to 476 s each on 16 vCPUs (AMD EPYC)."]}